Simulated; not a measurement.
{"formula": "AgCu2GaS4", "space_group": "Pmn2_1", "property": "relaxed structure and formation energy", "method": {"name": "r²SCAN", "program": "dft", "known_error": "On compounds other than oxides and halides in our tests, it missed measured formation enthalpies by 0.06 eV per atom and volumes by 1.6% on average. Its competing phases and elements may have used any of our builds. Put on one zero, their energies agreed within 0.13 meV per atom in nine of ten, but about one magnetic run in fifty ended in another state."}, "notes": ["A learned potential took the relaxation's first steps, and DFT finished it. No distortion of lower symmetry was looked for, except any that an order of spins or orbitals brings, so the crystal may be unstable against one.", "The hull is built from a list of measured and predicted phases of these elements, in the same method. Most of those were relaxed by a learned potential and then loosely by DFT, which in a few left the potential's cell as it was.", "In our tests the cohesive energies of 22 transition metals missed by 0.4 eV per atom on average, and a compound carries its elements' errors in proportion.", "The states at the Fermi level are averaged over about 0.1 eV.", "A label such as S1 counts that element's sites, in the structure's order.", "The formation energy is relative to fcc Ag, fcc Cu, α-Ga and orthorhombic S₈.", "Our list of phases has no other structure of this formula, so none was compared."], "structure": {"cell": {"a": 7.62, "b": 6.393, "c": 6.322}, "sites": [["Ag", "2a", 0, 0.161, 0], ["Cu", "4b", 0.2514, 0.3353, 0.49], ["Ga", "2a", 0, 0.8263, 0.4888], ["S", "2a", 0, 0.1722, 0.3909], ["S", "2a", 0, 0.8029, 0.8509], ["S", "4b", 0.2372, 0.6594, 0.3476]], "relaxed_in": "r²SCAN", "before_relaxation": {"source": "a calculated one from the Open Quantum Materials Database", "space_group": "Pmn2_1", "cell": {"a": 7.644, "b": 6.49, "c": 6.36}, "sites": [["Ag", "2a", 0, 0.1619, 0], ["Cu", "4b", 0.2499, 0.3331, 0.4909], ["Ga", "2a", 0, 0.8221, 0.4909], ["S", "2a", 0, 0.1662, 0.3909], ["S", "2a", 0, 0.8053, 0.8547], ["S", "4b", 0.2384, 0.6556, 0.3494]]}}, "values": {"formation_energy_eV_per_atom": -0.413, "energy_above_hull_meV_per_atom": 51, "cohesive_energy_eV_per_atom": 3.58, "band_gap_eV": 0.0, "states_at_fermi_level_per_eV_per_atom": 0.75, "unenhanced_sommerfeld_coefficient_mJ_per_K2_per_mol_of_atoms": 1.78, "density_g_per_cm3": 4.67, "volume_Å3_per_atom": 19.25, "magnetic_order": "none", "dimensions_of_bonding": 3, "is_polar": true, "nearest_neighbours_Å": {"Cu–S": 2.26, "Ga–S": 2.28, "Ag–S": 2.47}, "neighbours": {"Ag": "4 S (1 at 2.47, 1 at 2.48 and 2 at 2.50 Å) [AgS₄ tetrahedron, angles 106 to 114°]", "Cu": "4 S (2 at 2.26 and 2 at 2.27 Å) [CuS₄ tetrahedron, angles 104 to 115°]", "Ga": "4 S (2 at 2.28, 1 at 2.29 and 1 at 2.30 Å) [GaS₄ tetrahedron, angles 105 to 111°]", "S1": "2 Cu at 2.27 Å, 1 Ga at 2.30 Å and 1 Ag at 2.47 Å", "S2": "2 Cu at 2.27 Å, 1 Ga at 2.29 Å and 1 Ag at 2.48 Å", "S3": "2 Cu at 2.26 Å, 1 Ga at 2.28 Å and 1 Ag at 2.50 Å"}, "shortest_distances_of_other_pairs_Å": {"Cu–Ga": 3.68, "Ag–Cu": 3.7, "Ag–Ga": 3.76, "Cu–Cu": 3.79}, "lowest_mixture_of_other_formulas": [{"formula": "Cu2GaS3", "space_group": "Cc", "share_of_atoms": 0.75, "formation_energy_eV_per_atom": -0.585, "structure_is_from": "Alexandria"}, {"formula": "AgS2", "space_group": "Pa-3", "share_of_atoms": 0.125, "formation_energy_eV_per_atom": -0.08, "structure_is_by_analogy": true}, {"formula": "Ag2S", "space_group": "Cmcm", "share_of_atoms": 0.125, "formation_energy_eV_per_atom": -0.125, "structure_is_from": "the Materials Project"}], "energy_above_that_mixture_meV_per_atom": 51}, "notes_on_the_results": {"notes": ["Through its 4 S, Ag shares corners with 8 Cu and 4 Ga. Through its 4 S, Cu shares corners with 4 Ag, 4 Cu (Cu–S–Cu 113 to 115°) and 4 Ga. Through its 4 S, Ga shares corners with 4 Ag and 8 Cu.", "No lower state came from starting with parallel or opposed spins."]}, "run_times": {"relaxation_and_ground_state": ["The learned potential PET-MAD, first guess at the structure, which DFT may not use (16 atoms): 14 s on 4 vCPUs (Intel Xeon).", "r²SCAN single point, 2 runs (16 atoms): 14 s (96 k-points, light settings) and 29 s (36 k-points, spin-polarised) on 4 vCPUs (AMD EPYC).", "r²SCAN single point, 9 runs: from 17 s (16 atoms, 96 k-points, spin-polarised, light settings) to 41 s (32 atoms, 48 k-points, spin-polarised, light settings) on 16 vCPUs (Intel Xeon), summing to 4.0 min.", "r²SCAN relaxation (16 atoms, 120 k-points, 5 steps): 23 s on 16 vCPUs (Intel Xeon).", "r²SCAN single point with band energies (16 atoms, 150 k-points, bands at 170 k-points): 44 s on 16 vCPUs (Intel Xeon).", "Together these used 85 vCPU-minutes."]}}